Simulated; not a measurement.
{"fragment": "Ru(C6H6)(tmm)", "formula": "RuC10H12", "covered_by": "O*, 16 in the cell, or 10.1 a nm²", "abbreviations": {"tmm": "trimethylenemethane, C4H6", "C6H6": "benzene, C6H6"}, "face": "Ru(0001)", "about": "Part of a network of reactions for the thermal atomic layer deposition of Ru on itself. The slab was cut from the crystal at rev-vdW-DF2's lattice (a = 2.711, c = 4.276 Å), and is 6.4 Å thick, with its lowest 50% of atoms held. In rev-vdW-DF2's tests of this slab with Cl, CO and an adatom, a finer k-mesh than the energies' moved an energy of adsorption by up to 0.01 eV (0.5%), a wider cell (where the site was the same) by 0.01 eV (0.6%), and more held layers by 0.07 eV (3.3%), where the percentages are of those energies' mean size.", "method": "Plane-wave PAW DFT in our DFT code. rev-vdW-DF2 made the structures and vibrations, from starts that learned potentials proposed, and r²SCAN+rVV10, optB88-vdW and RPBE are single points on those structures. optB88-vdW is close kin to rev-vdW-DF2, so their agreement shows little. RPBE has no dispersion, so it binds large fragments too weakly, to the slab and to each other. A star marks what is adsorbed. Energies are electronic, with no zero-point energy unless they say so. PET-MAD ran with D3 dispersion. The slab is Ru100, with its lowest 50 atoms held, in a cell of 1.59 nm² by 27.5 Å, with a dipole correction. Its k-mesh is 2×2 shifted for structures and 3×3 shifted for energies, which are extrapolated from a Gaussian smearing of 0.2 eV. Each energy had a search for lower electronic states. rev-vdW-DF2's also tested for a magnet, and the other methods have spin only where it found one. In a bond or a structure the slab's atoms are marked (s) and the layer's (l), and z is from the slab's highest atom under the layer alone. Atoms count as bonded within 1.22 times the sum of their covalent radii plus 0.1 Å, and hollows of different stacking aren't told apart. Wavenumbers are with the slab held still, so by the reduced mass the stretch of a bond to one of its atoms is too low, by up to about half where that atom is much the lighter. The layer is held still too, so the stretch of a heavy atom's bond to one of its light atoms can be several times too low. The layer's copies are spectators, and whatever the equation names is added to them. Every structure has that same count, which stay whole on the slab but are arranged anew, and its energy is taken against the layer alone, as its own search arranged it, which needn't be the lowest way. What is added can squeeze the spectators into the rest of a small cell, which can cost more than on a wide face at this coverage. Only a metal atom that is added, bare or in a complex, may bond to spectators, and not if one of its ligands is their like. Any other bond to one counts as another species, and so as another step. Whether such a layer would form, or last at a process's temperature, isn't tested here.", "the_layer_alone_in_rev-vdW-DF2": {"copies_by_their_bonds": {"O to 3 Ru": 16}}, "known_errors": ["Against 9 binding energies of H, O and small molecules on Ru, Rh and Ir, derived from measurements, the mean absolute error was 0.33 eV (29% of the mean size) in rev-vdW-DF2, 0.49 (43%) in r²SCAN+rVV10, 0.33 (29%) in optB88-vdW and 0.29 (25%) in RPBE. In rev-vdW-DF2, all of them were too strong. RPBE's error is mostly that of NH₃ and two alkanes, which it binds too weakly or not at all. In rev-vdW-DF2, 7 differences between them of over 0.2 eV (0.61 on average) were 25% off, and 100% had the right sign. So rev-vdW-DF2 missed our pass mark (0.2 eV and 25%, with differences under 50% off and 85% right in sign). Trends between faces are barely tested. No measured case had a halogen, a precursor or a large ligand, or was on Mo or a compound.", "In all 26 whole reactions that were checked against tabulated enthalpies (of metal halides, carbonyls and RuO₄), all four methods put the way from the gaseous precursor to the film too far uphill, by a mean 1.6 to 1.9 eV a molecule (47% to 57% of the mean size). Their spread doesn't show this error, and how it's shared among the steps is unknown.", "That check is of clean faces. Among spectators only two values were checked, water's binding among O on Ru and CO's barrier to burning among O on Rh (with 0.44 of a layer, against the measured 0.5), and the mean absolute error was 0.18 eV (20% of the mean size) in rev-vdW-DF2, 0.33 (37%) in r²SCAN+rVV10, 0.18 (21%) in optB88-vdW and 0.27 (30%) in RPBE. These are too few for a pass.", "A lower arrangement may exist. A fragment that is no step's reactant has seldom had such a start.", "Of 161 random states and tops on covered faces, a search twice as long from another seed found one lower by over 0.1 eV for 29 (18%), by 1.12 eV at most, and only a higher one for 25. It found one for 1 of the 2 that had none.", "In 14 random cases with no spin in the narrower cells, VASP's r²SCAN+rVV10 gave the saddles' heights over their two ends within 0.008 eV of this program's on average (1.0% of their mean size), and 0.04 eV at worst."], "search": "The learned potential PET-MAD relaxed 56 starts, and then 32 changes to the lowest. The starts brought the free molecule down onto the layer or into a hole in it, or took its poses from the clean face, so a lower form may lie behind a barrier. Another learned potential relaxed the lowest again. DFT relaxed 5 of the proposed structures. The given state is from one that was taken from the path of a step.", "reaction": "Ru(C6H6)(tmm)(g) → Ru(C6H6)(tmm)*", "its_energy_eV": {"covered": {"rev-vdW-DF2": -1.06, "r²SCAN+rVV10": -1.38, "optB88-vdW": -1.21, "RPBE": 0.53, "range": "1.91 eV, 183% of their mean size (0.32 eV without RPBE)", "signs": "differ, but only by RPBE's"}, "clean": {"rev-vdW-DF2": -1.74, "r²SCAN+rVV10": -2.09, "optB88-vdW": -1.64, "RPBE": 0.19}}, "rise_from_the_clean_face_eV": {"rev-vdW-DF2": 0.68, "r²SCAN+rVV10": 0.71, "optB88-vdW": 0.43, "RPBE": 0.35, "range": "0.36 eV, 66% of their mean size (0.28 eV without RPBE)", "signs": "agree"}, "in_rev-vdW-DF2": {"bonded": "C to 1 Ru", "bonded_on_the_clean_face": "C to 1 Ru (×3)", "bonds_to_the_slab_Å": {"C6–Ru(s)": [2.21]}, "own_bonds_Å": {"Ru1–C2": 2.19, "Ru1–C5": 2.06, "C2–C5": 1.43, "Ru1–C6": 2.31, "C5–C6": 1.48, "C6–H7": 1.15, "Ru1–C9": 2.23, "C5–C9": 1.43, "Ru1–C12": 2.25, "Ru1–C14": 2.19, "C12–C14": 1.42, "Ru1–C16": 2.17, "C14–C16": 1.43, "Ru1–C18": 2.22, "C16–C18": 1.43, "Ru1–C20": 2.27, "C18–C20": 1.41, "Ru1–C22": 2.23, "C12–C22": 1.42, "C20–C22": 1.43}, "bader_charge_e": 0.46, "bader_charges_e": {"Ru1": 0.72, "C2": -0.14, "C5": -0.05, "C6": -0.28, "C9": -0.12, "C12": -0.06, "C14": -0.06, "C16": -0.09, "C18": -0.06, "C20": -0.07, "C22": -0.08}, "work_function_eV": {"the_layer_alone": 6.42, "with_it": 4.62}, "wavenumbers_cm-1": "29 35 47 64 72 109 121 179 191 301 320 332 352 380 393 419 427 434 510 597 599 617 640 743 750 770 790 846 861 872 890 914 925 930 946 961 967 979 990 996 1004 1010 1119 1130 1131 1137 1273 1314 1326 1363 1375 1416 1425 1454 1461 1476 1491 2492 3037 3042 3047 3077 3098 3104 3111 3116 3119 3130 3138", "to_the_nearest_spectators_Å": ["H8–O(l) 2.15", "H3–O(l) 2.20", "H7–O(l) 2.32"], "structure_Å": "Ru1 0.00 0.00 4.08; C2 2.10 -0.13 3.45; H3 2.36 0.57 2.66; H4 2.79 -0.17 4.29; C5 1.31 -1.29 3.16; C6 0.29 -1.17 2.10; H7 -0.07 -0.08 2.05; H8 -0.53 -1.88 2.25; C9 0.87 -2.04 4.28; H10 0.16 -2.85 4.13; H11 1.53 -2.13 5.15; C12 -0.55 2.17 4.29; H13 -0.18 3.00 3.68; C14 0.19 1.72 5.42; H15 1.12 2.21 5.70; C16 -0.27 0.58 6.16; H17 0.32 0.22 7.00; C18 -1.46 -0.11 5.75; H19 -1.77 -1.00 6.29; C20 -2.18 0.33 4.62; H21 -3.04 -0.23 4.26; C22 -1.69 1.44 3.87; H23 -2.18 1.72 2.94; Ru(s) 0.44 -1.04 -0.10; O(l) -2.26 -2.56 1.15; O(l) 3.09 2.06 1.21; O(l) 0.37 2.01 1.14"}, "run_times": ["a search for a fragment's layers with the learned potential PET-MAD (137 atoms): 3,325 s on 16 vCPUs (AMD EPYC).", "anneals by molecular dynamics, and relaxations with a learned potential, and not DFT (116 atoms): 103 s on one shared H100.", "relaxations with a learned potential, and not DFT, 2 runs (116 to 139 atoms): 1 to 3 s each on one shared H100.", "rev-vdW-DF2 relaxation of a slab in our DFT code, 9 runs (116 to 139 atoms): 72 to 6,794 s each on 16 vCPUs (AMD EPYC, Intel Xeon).", "rev-vdW-DF2 single point on a slab in our DFT code, with a search for lower electronic states, 4 runs (116 to 139 atoms): 77 to 3,449 s each on 16 vCPUs (AMD EPYC, Intel Xeon).", "a search for a fragment's poses with the learned potential PET-MAD (123 atoms): 1,322 s on 16 vCPUs (AMD EPYC).", "a search for a fragment's poses among spectators with the learned potential PET-MAD (139 atoms): 347 s on 16 vCPUs (Intel Xeon).", "r²SCAN+rVV10 single point on a slab in our DFT code, with a search for lower electronic states, 2 runs (116 to 139 atoms): 462 to 572 s each on 16 vCPUs (AMD EPYC).", "optB88-vdW single point on a slab in our DFT code, with a search for lower electronic states, 2 runs (116 to 139 atoms): 109 to 455 s each on 16 vCPUs (AMD EPYC, Intel Xeon).", "RPBE single point on a slab in our DFT code, with a search for lower electronic states, 2 runs (116 to 139 atoms): 77 to 190 s each on 16 vCPUs (AMD EPYC, Intel Xeon).", "rev-vdW-DF2 single point on a slab in our DFT code, with a search for lower electronic states (139 atoms): 403 s on 32 vCPUs (AMD EPYC).", "rev-vdW-DF2 force constants of an adsorbate by finite differences in our DFT code, 4 runs (139 atoms): 1,504 to 1,931 s each on 16 vCPUs (AMD EPYC)."]}